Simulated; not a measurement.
{"formula": "Sr2MnAs2", "space_group": "Ibam", "property": "band gap and magnetic moments under pressure", "method": {"name": "r²SCAN+rVV10, from cells of slightly less and more volume with the shape and atoms relaxed, at 0 K", "program": "dft", "known_error": "In our tests of r²SCAN on nine mostly stiff crystals without moments, the gap's dE/d ln V was on average 1.0 eV from the measured one and its dE/dP 7 meV per GPa, though a soft crystal's error per GPa can be many times that, and those tests say nothing of a magnet's slopes."}, "notes": ["The remaining notes are on the crystal's structure and ground state.", "Without a U, the gap in r²SCAN+rVV10 of a compound with moments on an open d shell can be several times too narrow.", "r²SCAN+rVV10 can choose the wrong magnetic order, or give one to a crystal that really has none."], "structure": {"cell": {"a": 6.72, "b": 12.798, "c": 6.26}, "sites": [["Sr", "8j", 0.1847, 0.3575, 0], ["Mn", "4a", 0, 0, 0.25], ["As", "8j", 0.2134, 0.1117, 0]], "relaxed_in": "r²SCAN+rVV10", "starting_structure": "a calculated one, made by putting other elements into a structure from the Materials Project or the Crystallography Open Database and relaxing it with the learned potential PET-OMat"}, "values": {"gap_slope_with_pressure_meV_per_GPa": -33.4, "gap_slope_with_log_volume_eV": 1.66, "least_direct_gap_slope_with_log_volume_eV": 1.44, "log_moment_slope_with_log_volume": 0.24, "hydrostatic_bulk_modulus_GPa": 49.8}, "ground_state": {"method": "r²SCAN+rVV10", "program": "dft", "energy_above_hull_meV_per_atom": 0, "band_gap_eV": 1.33, "magnetic_order": "antiferromagnetic"}, "notes_on_the_results": {"notes": ["With 2% less and more volume (steps of 0.02 in ln V), and the shape and atoms relaxed, in the same magnetic order, the pressure changes by +1.04 and −0.95 GPa, which is a bulk modulus of 49.8 GPa. Each 1% of volume changes a by 0.38%, b by 0.30% and c by 0.32%.", "The r²SCAN+rVV10 gap changes by −33 meV when squeezed and by +33 meV when stretched, so dE/d ln V is 1.66 eV and dE/dP is −33.4 meV per GPa.", "The least direct gap changes by −29 meV when squeezed and by +29 meV when stretched, so its dE/d ln V is 1.44 eV and its dE/dP is −28.9 meV per GPa.", "The integral of the spin density's size, which is 0.92 μB per atom, changes by −0.50% when squeezed and by +0.48% when stretched, so d ln m/d ln V is 0.24."]}, "run_times": {"this_property": ["r²SCAN+rVV10 relaxation in a fixed cell, 7 runs (20 atoms, 100 k-points, spin-polarised): from 19 s (1 step) to 64 s (3 steps) on 16 vCPUs (AMD EPYC), summing to 5.0 min.", "r²SCAN+rVV10 single point with band energies, 3 runs (20 atoms, 100 k-points, bands at 33 k-points, spin-polarised): 35 to 43 s each on 16 vCPUs (AMD EPYC), summing to 1.9 min.", "Together these used 1.9 vCPU-hours."]}}